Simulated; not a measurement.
{"formula": "Na2Au2SeS", "space_group": "Amm2", "property": "relaxed structure and formation energy", "method": {"name": "r²SCAN", "program": "our DFT code", "known_error": "On compounds other than oxides and halides in our tests, it missed measured formation enthalpies by 0.06 eV per atom and volumes by 1.6% on average. Its competing phases and elements may have used any of our builds. Put on one zero, their energies agreed within 0.13 meV per atom in nine of ten, but about one magnetic run in fifty ended in another state."}, "notes": ["A learned potential took the relaxation's first steps, and DFT finished it. No distortion of lower symmetry was looked for, except any that an order of spins or orbitals brings, so the crystal may be unstable against one.", "The values with spin–orbit coupling rest on a further run, with no atom moved. All the others leave it out. In our tests on six compounds, our DFT code and VASP differed by 0.01 eV per atom on average in the coupling's effect on the formation energy.", "The hull is built from a list of measured and predicted phases of these elements, in the same method. Most of those were relaxed by a learned potential and then loosely by DFT, which in a few left the potential's cell as it was.", "In our tests the cohesive energies of 22 transition metals missed by 0.4 eV per atom on average, and a compound carries its elements' errors in proportion.", "A label such as Na1 counts that element's sites, in the structure's order.", "The formation energy is relative to bcc Na, fcc Au, trigonal Se and orthorhombic S₈.", "Our list of phases has no other structure of this formula, so none was compared.", "The gap in r²SCAN is typically 20 to 30% too narrow, by our tests."], "structure": {"cell": {"a": 7.23, "b": 5.636, "c": 7.133}, "sites": [["Na", "2a", 0, 0, 0], ["Na", "2b", 0.5, 0, 0.263], ["Au", "4c", 0.2564, 0, 0.6401], ["Se", "2a", 0, 0, 0.419], ["S", "2b", 0.5, 0, 0.8504]], "relaxed_in": "r²SCAN", "before_relaxation": {"source": "a calculated one from the Open Quantum Materials Database", "space_group": "Amm2", "cell": {"a": 7.277, "b": 5.667, "c": 7.273}, "sites": [["Na", "2a", 0, 0, 0], ["Na", "2b", 0.5, 0, 0.2667], ["Au", "4c", 0.2559, 0, 0.6374], ["Se", "2a", 0, 0, 0.4176], ["S", "2b", 0.5, 0, 0.8452]]}}, "values": {"formation_energy_eV_per_atom": -0.736, "energy_above_hull_meV_per_atom": 27, "cohesive_energy_eV_per_atom": 3.15, "band_gap_eV": 2.24, "gap_is_direct": false, "least_direct_gap_eV": 2.5, "density_g_per_cm3": 6.29, "volume_Å3_per_atom": 24.22, "magnetic_order": "none", "formation_energy_with_spin_orbit_eV_per_atom": -0.723, "band_gap_with_spin_orbit_eV": 2.16, "least_direct_gap_with_spin_orbit_eV": 2.42, "dimensions_of_bonding": 3, "is_polar": true, "nearest_neighbours_Å": {"Au–S": 2.31, "Au–Se": 2.43, "Na–Se": 2.88, "Na–S": 2.89}, "neighbours": {"Na1": "3 Se (2 at 2.88 and 1 at 2.99 Å) [NaSe₃, flat, with angles of 102 and 157°]", "Na2": "3 S (2 at 2.89 and 1 at 2.94 Å) [NaS₃, flat, with angles of 102 and 155°]", "Au": "1 S at 2.31 Å and 1 Se at 2.43 Å (S–Au–Se 180°)", "Se": "2 Au at 2.43 Å (99° apart) and 3 Na (2 at 2.88 and 1 at 2.99 Å) [distorted SeAu₂Na₃ trigonal bipyramid]", "S": "2 Au at 2.31 Å (99° apart) and 3 Na (2 at 2.89 and 1 at 2.94 Å) [distorted SAu₂Na₃ trigonal bipyramid]"}, "shortest_distances_of_other_pairs_Å": {"Na–Au": 3.17, "Au–Au": 3.52}, "lowest_mixture_of_other_formulas": [{"formula": "NaAuS", "space_group": "Ccce", "share_of_atoms": 0.5, "formation_energy_eV_per_atom": -0.79, "structure_is_from": "the Materials Project"}, {"formula": "NaAuSe", "space_group": "Pnma", "share_of_atoms": 0.5, "formation_energy_eV_per_atom": -0.735, "structure_is_from": "OQMD"}], "energy_above_that_mixture_meV_per_atom": 27}, "notes_on_the_results": {"notes": ["Through its 3 Se, Na1 shares corners with 6 Na (Na–Se–Na 102 to 157°). Through its 3 S, Na2 shares corners with 6 Na (Na–S–Na 102 to 155°). That count leaves out Au.", "No moments survive from a start with parallel spins.", "The band gap is indirect, from the zone-boundary point k = (0, 0.5, 0.5) to a point near k = (0.43, 0.5, 0.5). The least direct gap lies at a point near k = (0, 0, 0.1). Here k is in the reciprocal axes of the conventional cell."]}, "run_times": {"relaxation_and_ground_state": ["The learned potential PET-MAD, first guess at the structure, which DFT may not use (6 atoms): 10 s on 4 vCPUs (AMD EPYC).", "Our DFT code, r²SCAN single point, 3 runs (6 atoms): from 12 s (48 k-points) to 21 s (256 k-points) on 4 vCPUs (Intel Xeon), summing to 47 s.", "Our DFT code, r²SCAN relaxation (6 atoms, 72 k-points, 6 steps): 22 s on 4 vCPUs (Intel Xeon).", "Our DFT code, r²SCAN single point with band energies, 3 runs (6 atoms, 72 k-points): from 16 s (bands at 49 k-points) to 24 s (bands at 91 k-points) on 4 vCPUs (Intel Xeon), summing to 56 s.", "Our DFT code, r²SCAN+SOC single point with band energies (6 atoms, 48 k-points, bands at 12 k-points): 35 s on 4 vCPUs (Intel Xeon).", "Together these used 11 vCPU-minutes."]}}